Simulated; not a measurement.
{"formula": "Ce3Pd3Bi4", "space_group": "I-43d", "property": "cell", "units": {"volume": "Å³ per atom", "a": "Å"}, "notes": ["A calculated cell leaves out zero-point and thermal expansion, unless its method names them.", "The starting structure is a calculated one from the Materials Project, with 20 atoms in the primitive cell.", "Each ground state has the lowest of a few collinear magnetic orders, which needn't be the real crystal's.", "A method without structure_from relaxed the crystal itself. Its time sums all of its runs on this crystal, with any search of magnetic orders. A method with structure_from starts from that ground state, whose runs its time leaves out, and so does one with relaxed_again_from, which then relaxes the crystal by its own method. Runs on elements and free atoms, which many crystals share, are mostly left out too. Machines differ, so like runs' times can differ severalfold. K-points are counted before symmetry."], "calculated": {"the local density approximation": [{"method": "LDA", "program": "our DFT code", "values": {"volume": 23.63, "a": 9.813}, "magnetic_order": "none", "vCPU_hours": 0.94, "longest_run": "Our DFT code, LDA single point with band energies (20 atoms, 4×4×4 k-mesh, bands at 33 k-points): 3.3 min on 4 vCPUs (Intel Xeon)"}], "GGAs": [{"method": "AM05", "program": "VASP 6.6.1", "values": {"volume": 24.22, "a": 9.895}, "magnetic_order": "none"}, {"method": "BLYP", "program": "our DFT code", "values": {"volume": 27.6, "a": 10.336}, "magnetic_order": "antiferromagnetic, undecided", "vCPU_hours": 115, "longest_run": "Our DFT code, BLYP single point (20 atoms, 6×6×6 k-mesh, spin-polarised): 44 min on 32 vCPUs (Intel Xeon)"}, {"method": "PBE", "program": "our DFT code", "values": {"volume": 25.51, "a": 10.067}, "magnetic_order": "antiferromagnetic, undecided", "vCPU_hours": 14, "longest_run": "Our DFT code, PBE single point (20 atoms, 3×3×3 k-mesh, spin-polarised, light settings): 10 min on 4 vCPUs (Intel Xeon)"}, {"method": "PBEsol", "program": "our DFT code", "values": {"volume": 24.22, "a": 9.895}, "magnetic_order": "none", "vCPU_hours": 0.96, "longest_run": "Our DFT code, PBEsol single point with band energies (20 atoms, 4×4×4 k-mesh, bands at 34 k-points): 3.5 min on 4 vCPUs (Intel Xeon)"}, {"method": "revPBE", "program": "our DFT code", "values": {"volume": 26.04, "a": 10.136}, "magnetic_order": "antiferromagnetic", "vCPU_hours": 42, "longest_run": "Our DFT code, revPBE single point (20 atoms, 6×6×6 k-mesh, spin-polarised): 19 min on 32 vCPUs (AMD EPYC)"}, {"method": "RPBE", "program": "our DFT code", "values": {"volume": 26.25, "a": 10.165}, "magnetic_order": "antiferromagnetic", "vCPU_hours": 57, "longest_run": "Our DFT code, RPBE single point (20 atoms, 6×6×6 k-mesh, spin-polarised): 44 min on 16 vCPUs (Intel Xeon)"}], "GGAs with dispersion forces": [{"method": "optB86b-vdW", "program": "VASP 6.6.1", "values": {"volume": 24.82, "a": 9.976}, "magnetic_order": "none"}, {"method": "PBE+D3", "program": "our DFT code", "values": {"volume": 24.39, "a": 9.919}, "magnetic_order": "none", "vCPU_hours": 1.0, "longest_run": "Our DFT code, PBE+D3 single point with band energies (20 atoms, 4×4×4 k-mesh, bands at 34 k-points): 3.7 min on 4 vCPUs (Intel Xeon)"}, {"method": "rev-vdW-DF2", "program": "VASP 6.6.1", "values": {"volume": 24.93, "a": 9.991}, "magnetic_order": "none"}, {"method": "revPBE+D3", "program": "our DFT code", "values": {"volume": 23.95, "a": 9.859}, "magnetic_order": "none", "vCPU_hours": 0.87, "longest_run": "Our DFT code, revPBE+D3 single point with band energies (20 atoms, 4×4×4 k-mesh, bands at 34 k-points): 3.5 min on 4 vCPUs (Intel Xeon)"}, {"method": "vdW-DF-cx", "program": "VASP 6.6.1", "values": {"volume": 24.35, "a": 9.913}, "magnetic_order": "none"}, {"method": "vdW-DF2", "program": "VASP 6.6.1", "values": {"volume": 28.89, "a": 10.494}, "magnetic_order": "ferrimagnetic, undecided"}, {"method": "vdW-DF3-opt2", "program": "VASP 6.6.1", "values": {"volume": 24.84, "a": 9.978}, "magnetic_order": "none"}], "meta-GGAs": [{"method": "revTPSS", "program": "VASP 6.6.1", "values": {"volume": 24.36, "a": 9.914}, "magnetic_order": "none"}, {"method": "r²SCAN", "program": "our DFT code", "values": {"volume": 25.8, "a": 10.106}, "magnetic_order": "ferrimagnetic, undecided", "vCPU_hours": 557, "longest_run": "Our DFT code, r²SCAN relaxation (40 atoms, 48 k-points, spin-polarised, 5 steps): 6.6 h on 32 vCPUs (Intel Xeon)"}, {"method": "r²SCAN+D3", "program": "our DFT code", "values": {"volume": 25.22, "a": 10.029}, "magnetic_order": "ferrimagnetic, undecided", "vCPU_hours": 297, "longest_run": "Our DFT code, r²SCAN+D3 relaxation (40 atoms, 48 k-points, spin-polarised, 6 steps): 3.2 h on 32 vCPUs (AMD EPYC)"}, {"method": "r²SCAN+D4", "program": "our DFT code", "values": {"volume": 25.48, "a": 10.063}, "magnetic_order": "antiferromagnetic, undecided", "vCPU_hours": 453, "longest_run": "Our DFT code, r²SCAN+D4 relaxation (40 atoms, 108 k-points, spin-polarised, 4 steps): 3.3 h on 32 vCPUs (Intel Xeon)"}, {"method": "r²SCAN+rVV10", "program": "our DFT code", "values": {"volume": 25.29, "a": 10.039}, "magnetic_order": "ferrimagnetic, undecided", "vCPU_hours": 571, "longest_run": "Our DFT code, r²SCAN+rVV10 single point, with its SCF unconverged (40 atoms, 108 k-points, spin-polarised): 6.3 h on 32 vCPUs (Intel Xeon)"}], "hybrid functionals": [{"method": "B3LYP", "program": "Our DFT code and perhaps", "values": {"volume": 27.6}, "magnetic_order": "ferrimagnetic, undecided", "vCPU_hours": 813, "longest_run": "Our DFT code, B3LYP relaxation (20 atoms, 2×2×2 k-mesh, spin-polarised, 11 steps): 7.9 h on 16 vCPUs (AMD EPYC)", "notes_on_the_results": {"notes": ["Its relaxed structure has space group R3c, to within 0.1 Å."]}}, {"method": "HSE06", "program": "Our DFT code and perhaps", "values": {"volume": 26.1}, "magnetic_order": "ferrimagnetic, undecided", "vCPU_hours": 838, "longest_run": "Our DFT code, HSE06 relaxation (20 atoms, 2×2×2 k-mesh, spin-polarised, 11 steps): 9.7 h on 16 vCPUs (AMD EPYC)", "notes_on_the_results": {"notes": ["Its relaxed structure has space group Fdd2."]}}]}, "without_a_value": [{"methods": ["HSE06+D3 in our DFT code", "PBE0 in our DFT code", "r²SCANh in our DFT code", "r²SCAN0 in our DFT code", "OFR2 in VASP"], "why": "It gave no result. The electrons did not reach self-consistency."}, {"methods": ["HSEsol in our DFT code", "r²SCAN in VASP"], "why": "It gave no result. It was stopped before it finished."}], "notes_on_the_results": {"notes_on_several_methods": [{"methods": ["vdW-DF2", "r²SCAN", "r²SCAN+D3", "r²SCAN+rVV10", "B3LYP", "HSE06"], "note": "Its ground state is ferrimagnetic by opposed spins, unequal in size or number, on sites that are all alike in the starting structure."}]}}